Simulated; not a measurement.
{"formula": "RbNaSe", "space_group": "P4/nmm", "property": "band gap", "method": {"name": "HSE06, without phonons or spin–orbit coupling, but for the values that name the coupling", "program": "dft", "known_error": "In our tests on 150 semiconductors to which it gave 1 to 4 eV, HSE06 missed the measured gap by 0.3 eV on average, and was up to about 1 eV too narrow in ionic ones."}, "notes": ["The change that spin–orbit coupling makes to the gap is from HSE06 made self-consistent with it.", "In our tests on 16 gaps under 4 eV, HSE06 with the coupling was 0.2 eV narrower than measured on average, and it can be 1 eV narrower in an ionic crystal."], "structure": {"origin_choice": 2, "cell": {"a": 4.833, "c": 7.798}, "sites": [["Rb", "2c", 0.25, 0.25, 0.349], ["Na", "2a", 0.75, 0.25, 0], ["Se", "2c", 0.25, 0.25, 0.7911]], "relaxed_in": "r²SCAN+rVV10", "starting_structure": "a calculated one, made by putting other elements into a structure from the Materials Project or the Crystallography Open Database and relaxing it with the learned potential PET-OMat"}, "values": {"band_gap_eV": 2.97, "gap_type": "indirect", "valence_top_at": "Z", "conduction_bottom_at": "Γ", "least_direct_gap_eV": 3.04, "least_direct_gap_at": "Γ", "band_gap_with_spin_orbit_eV": 2.84, "least_direct_gap_with_spin_orbit_eV": 2.91}, "ground_state": {"method": "r²SCAN+rVV10", "program": "dft", "energy_above_hull_meV_per_atom": 0, "band_gap_eV": 2.57, "magnetic_order": "none"}, "run_times": {"this_property": ["HSE06 single point with band energies (6 atoms, 75 k-points, bands at 3 k-points): 7 s on 16 vCPUs (AMD EPYC).", "r²SCAN+SOC single point with band energies (6 atoms, 36 k-points, with a search for the band edges over many further k-points): 3 s on 16 vCPUs (AMD EPYC).", "HSE06+SOC single point with band energies (6 atoms, 75 k-points, bands at 1 k-point): 51 s on 16 vCPUs (AMD EPYC).", "r²SCAN single point, 2 runs (6 atoms): 5 s (75 k-points) and 8 s (216 k-points) on 4 vCPUs (Intel Xeon).", "r²SCAN single point with band energies, 2 runs (6 atoms, 75 k-points): 7 s (bands at 12 k-points) and 10 s (bands at 59 k-points) on 4 vCPUs (Intel Xeon).", "Together these used 18 vCPU-minutes."]}}